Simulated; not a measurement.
{"formula": "Mg3RuPd2In3", "space_group": "P-62m", "property": "optical response and colour of a metal", "method": {"name": "r²SCAN", "program": "dft", "known_error": "In our tests on 21 metals, its reflectance near 633 nm missed the measured one by 4 percentage points in the median, but by 19 to 28 in copper, TiN and AuAl₂, and in an earlier test by 38 in VN."}, "notes": ["The spectrum is that of independent particles, without local fields or spin–orbit coupling. The free electrons' damping isn't calculated, but taken as 0.1 eV. The transitions between bands are smeared by 0.1 eV, and their lifetimes, which would smooth peaks and dips, are left out.", "A reflectance is a flat surface's at normal incidence, and the colour is that of its mirror reflection in daylight. They and ε are means over polarisations. The film is free-standing and has that mean ε, and the sunlight is AM1.5G. The sphere is far smaller than the wavelength, and a value for a range is a mean over photon energy.", "The lowest plasmon is taken as the first energy at which ε₁ rises through zero with an ε₂ under 2, or under 5 if that zero is sharp. The strongest peak of energy loss can lie far higher. Over 8 eV ε₁ often grazes zero, so the plasmon can be many eV wide, and another zero could have counted. Its energy hasn't been tested against measurement."], "structure": {"cell": {"a": 7.643, "c": 3.292}, "sites": [["Mg", "3f", 0.3854, 0, 0], ["Ru", "1a", 0, 0, 0], ["Pd", "2d", "1/3", "2/3", 0.5], ["In", "3g", 0.7189, 0, 0.5]], "relaxed_in": "r²SCAN", "starting_structure": "a calculated one from the Alexandria database"}, "values": {"unscreened_plasma_energy_of_free_electrons_eV": 4.07, "polarisation_of_plasmon_and_onset": "none, as they are those of the mean ε", "lowest_plasmon_eV": 13.12, "interband_onset_eV": null, "reflectance_percent": {"450 nm": 58, "550 nm": 57, "633 nm": 61, "650 nm": 63}, "permittivity_at_633_nm": {"ε1": -7.6, "ε2": 16}, "interband_ε2": {"0.5 eV": 128, "0.75 eV": 68, "1 eV": 39, "1.25 eV": 24, "1.5 eV": 21, "2 eV": 15, "3 eV": 9.7, "5 eV": 5.6}, "plasmonic_quality_−ε1/ε2_at_633_nm": 0.49, "colour_CIELAB": {"L*": 81, "a*": 2, "b*": 1, "C*": 2}, "sunlight_absorbed_by_an_opaque_piece_percent": 35, "daylight_through_a_10_nm_film_percent": 28, "width_of_hyperbolic_range_eV": 0.0, "absorption_of_a_small_sphere_in_water_um2_per_um3": {"400 to 700 nm": 20, "700 to 1350 nm": 4.9}, "mean_interband_ε2_from_800_to_2500_nm": 51}, "ground_state": {"method": "r²SCAN", "program": "dft", "energy_above_hull_meV_per_atom": 64, "magnetic_order": "none"}, "notes_on_the_results": {"notes": ["The free electrons' plasma energy is 4.07 eV (4.0 across c and 4.2 along c). With the transitions between bands, the lowest plasmon lies at 13.12 eV, where the mean ε₁ rises through zero and ε₂, with the free electrons' part, is 1.0.", "Up to 8 eV, the mean ε₂ of the transitions between bands has local peaks of 131 at 0.5 eV and 4.4 at 6.7 eV. It is already over 1 at 0.3 eV, the lowest energy that is looked at, so no onset is given. A clear window, in which it stays under 1 just above the plasmon, is looked for only where the plasmon lies under 5 eV.", "At 633 nm, by axis, ε is −11 + 16i across c and −0.39 + 15i along c. Depending on the polarisation, it reflects 67% across c and 50% along c, a contrast of 17 points.", "The absorption of a small sphere of it in water has no strong, clear peak between 0.5 and 5 eV, but rises to 95 μm² per μm³ by 5 eV. The sphere's plasmon needs ε₁ near −3.5 and a small ε₂.", "From 1.98 eV to 2.49 eV, ε₁ is negative for one polarisation and positive for another, and that is the widest of several such stretches. But to count as hyperbolic it has to be larger in size than ε₂ in both, and no such range is 0.05 eV wide. Within that stretch it comes nearest at 2.16 eV, where ε is −8.3 + 13i across c and 5.9 + 17i along c."]}, "run_times": {"this_property": ["r²SCAN single point with independent-particle optics (9 atoms, 468 k-points, 126 bands, k·p interpolation between the k-points): 1.9 min on 4 vCPUs (Intel Xeon)."]}}